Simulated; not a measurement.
{"formula": "TaCo2B", "space_group": "P2_1/c", "property": "surface energy and work function", "of": {"face": "(0 0 1)", "termination": "Ta, with B at 0.50 Å beneath it as cut"}, "method": {"name": "r²SCAN on a slab", "program": "dft", "known_error": "In our r²SCAN tests on four faces of Fe and Ni, work functions were 0.25 to 1.0 eV too low, and Fe's mean surface energy matched measurement; other magnets' are untested."}, "notes": ["The surface stress is rough: in our test on one face of a metal, it went from 0.8 to 1.9 N/m with the mesh and the thickness.", "The moments are sizes, for each element's outermost atoms, however deep those lie. Each is within a sphere whose radius is about 0.4 of its atom's shortest bond, so a change in that bond at the face changes the value by that alone.", "The cut breaks 27.4 Ta–Co (2.60 to 2.67 Å), 13.7 Co–B (2.10 to 2.14 Å), 13.7 Co–Co (2.33 to 2.80 Å), 13.7 Ta–B (2.43 to 2.44 Å) and 10.3 Ta–Ta (3.13 to 3.14 Å) bonds per nm², for the two new faces together.", "The slab is bare and stoichiometric. A learned potential (PET-OMat) chose its cut and starting positions, from which r²SCAN relaxed it. A reconstruction may have been missed, and no other thickness was tried.", "The values leave out spin–orbit coupling.", "The remaining notes are on the crystal's structure and ground state.", "r²SCAN puts the magnetic metals Cr, Fe and Co too low in energy beside many of their compounds, so one that has been made can seem unstable, most of all where that element is among its competing phases.", "r²SCAN can give a metal moments that are too large, or that the real one lacks, and can choose the wrong order."], "caution": "Some of these results are doubtful; see the notes after them.", "structure": {"cell": {"a": 4.576, "b": 6.387, "c": 6.232, "beta": 110.31}, "sites": [["Ta", "4e", 0.1165, 0.2328, 0.0286], ["Co", "4e", 0.2843, 0.556, 0.8464], ["Co", "4e", 0.3038, 0.5555, 0.3009], ["B", "4e", 0.4505, 0.7247, 0.6145]], "relaxed_in": "r²SCAN", "starting_structure": "a calculated one from the Materials Cloud three-dimensional crystals database, as copied in the data set Massive Atomic Diversity", "slab": {"atoms": 64, "thickness_A": 11.7, "surface_cell": {"a": 7.85, "b": 7.86, "gamma": 108.8}}}, "values": {"surface_energy_J_per_m2": 3.72, "work_function_eV": 3.76, "tensile_surface_stress_averaged_over_directions_N_per_m": 3.3, "outer_atoms_move_out_from_slab_middle_A": {"Ta": -0.23}, "moment_within_spheres_of_topmost_atoms_μB": {"Co": 1.41}, "their_moment_within_spheres_in_the_crystal_μB": {"Co": 1.18}}, "ground_state": {"method": "r²SCAN", "program": "dft", "energy_above_hull_meV_per_atom": 27, "magnetic_order": "antiferromagnetic"}, "notes_on_the_results": {"notes": ["The slab was started in the crystal's magnetic order, and no other was tried, but the spins of some Co atoms near a face turned over."]}, "run_times": {"this_property": ["The learned potential PET-OMat, first guess at the structure, which DFT may not use (32 atoms): 9 s on 4 vCPUs (AMD EPYC).", "The learned potential PET-OMat, screening and relaxations of candidate slabs, 3 runs (at most 96 atoms): from 53 s (1 face) to 3.0 min (8 faces) on 16 vCPUs (AMD EPYC), summing to 5.0 min.", "r²SCAN relaxation in a fixed cell, 5 runs (spin-polarised, cell with vacuum): from 2.8 min (64 atoms, 25 k-points, 6 steps) to 5.0 min (96 atoms, 20 k-points, 7 steps) on 16 vCPUs (AMD EPYC), summing to 20 min.", "r²SCAN single point, 8 runs (spin-polarised): from 2.3 min (32 atoms, 588 k-points) to 9.3 min (96 atoms, 42 k-points, cell with vacuum) on 16 vCPUs (AMD EPYC), summing to 32 min.", "Together these used 15 vCPU-hours.", "These runs were for 5 cuts of its faces together."]}}